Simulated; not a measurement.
{"formula": "Ba2Au4ZnGe3", "space_group": "P-4m2", "property": "optical response and colour of a metal", "method": {"name": "r²SCAN", "program": "dft", "known_error": "In our tests on 21 metals, its reflectance near 633 nm missed the measured one by 4 percentage points in the median, but by 19 to 28 in copper, TiN and AuAl₂, and in an earlier test by 38 in VN."}, "notes": ["The spectrum is that of independent particles, without local fields or spin–orbit coupling. The free electrons' damping isn't calculated, but taken as 0.1 eV. The transitions between bands are smeared by 0.1 eV, and their lifetimes, which would smooth peaks and dips, are left out.", "A reflectance is a flat surface's at normal incidence, and the colour is that of its mirror reflection in daylight. They and ε are means over polarisations. The film is free-standing and has that mean ε, and the sunlight is AM1.5G. The sphere is far smaller than the wavelength, and a value for a range is a mean over photon energy. The dip is the lowest clear local minimum from 390 to 750 nm, and its place is only rough.", "r²SCAN puts the filled d bands of Au too high, so any transitions from them begin too low, in a true metal by some tenths of an eV.", "The lowest plasmon is taken as the first energy at which ε₁ rises through zero with an ε₂ under 2, or under 5 if that zero is sharp. The strongest peak of energy loss can lie far higher. Over 8 eV ε₁ often grazes zero, so the plasmon can be many eV wide, and another zero could have counted. Its energy hasn't been tested against measurement."], "values": {"unscreened_plasma_energy_of_free_electrons_eV": 4.23, "least_unscreened_plasma_energy_over_polarisations_eV": 3.32, "polarisation_of_plasmon_and_onset": "across c", "lowest_plasmon_eV": 11.56, "interband_onset_eV": null, "reflectance_percent": {"450 nm": 50, "550 nm": 57, "633 nm": 53, "650 nm": 53}, "permittivity_at_633_nm": {"ε1": -0.69, "ε2": 18}, "dip_in_reflectance": {"wavelength_nm": 690, "reflectance_percent": 52}, "interband_ε2": {"0.5 eV": 39, "0.75 eV": 34, "1 eV": 32, "1.25 eV": 21, "1.5 eV": 18, "2 eV": 18, "3 eV": 10, "5 eV": 5.8}, "plasmonic_quality_−ε1/ε2_at_633_nm": 0.04, "colour_CIELAB": {"L*": 79, "a*": -5, "b*": 4, "C*": 6}, "sunlight_absorbed_by_an_opaque_piece_percent": 41, "daylight_through_a_10_nm_film_percent": 24, "width_of_hyperbolic_range_eV": 0.0, "absorption_of_a_small_sphere_in_water_um2_per_um3": {"400 to 700 nm": 19, "700 to 1350 nm": 6.6}, "mean_interband_ε2_from_800_to_2500_nm": 28}, "structure": {"cell": {"a": 4.635, "c": 10.523}, "sites": [["Ba", "2g", 0, 0.5, 0.2496], ["Au", "1a", 0, 0, 0], ["Au", "1b", 0.5, 0.5, 0], ["Au", "2g", 0, 0.5, 0.6196], ["Zn", "1c", 0.5, 0.5, 0.5], ["Ge", "1d", 0, 0, 0.5], ["Ge", "2g", 0, 0.5, 0.873]], "relaxed_in": "r²SCAN", "starting_structure": "a calculated one from the Alexandria database"}, "ground_state": {"method": "r²SCAN", "program": "dft", "energy_above_hull_meV_per_atom": 13, "magnetic_order": "none"}, "notes_on_the_results": {"notes": ["The free electrons' plasma energy is 4.23 eV (4.6 across c and 3.3 along c). The plasmon is given for light polarised across c, where the crystal conducts best. That polarisation's ε₁ first rises through zero at 1.58 eV, but with an ε₂ of 20 that is too damped to count as a plasmon. The lowest zero that is sharp, or has little loss, is the plasmon at 11.56 eV.", "For light polarised across c, the ε₂ of the transitions between bands is already over 1 at 0.3 eV, the lowest energy that is looked at, so no onset is given. A clear window, in which it stays under 1 just above the plasmon, is looked for only where the plasmon lies under 5 eV.", "At 633 nm, depending on the polarisation, it reflects 54% across c and 51% along c, a contrast of 3 points.", "The absorption of a small sphere of it in water has no strong, clear peak between 0.5 and 5 eV, but rises to 66 μm² per μm³ by 5 eV. The sphere's plasmon needs ε₁ near −3.5 and a small ε₂.", "From 4.54 eV to 4.98 eV, ε₁ is negative for one polarisation and positive for another, and that is the widest of several such stretches. But to count as hyperbolic it has to be larger in size than ε₂ in both, and no such range is 0.05 eV wide. Within that stretch it comes nearest at 4.89 eV, where ε is −0.25 + 5.6i across c and 0.26 + 6.3i along c."]}, "run_times": {"this_property": ["r²SCAN single point with independent-particle optics (10 atoms, 256 k-points, 128-point k-mesh for the optics, 151 bands, k·p interpolation between the k-points): 2.3 min on 4 vCPUs (AMD EPYC)."]}}